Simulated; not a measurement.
{"formula": "C22H34Co2N2O20", "space_group": "P-1", "property": "refractive index and optical absorption", "method": {"name": "r²SCAN+rVV10 by independent particles, moved to HSE06's gap, without excitons, local fields, phonons or spin–orbit coupling", "program": "dft", "known_error": "We have no test on magnets, and in our tests on 54 other crystals with direct gaps over 1.2 eV, it missed the refractive index measured below the gap by 3% on average."}, "notes": ["The onsets share the error of HSE06's gap. In our tests on 44 magnetic insulators of 3d metals, HSE06 missed the measured gap, mostly an edge of absorption, by 0.7 eV on average, and was usually too wide.", "Coordinates of k are in the reciprocal axes of the conventional cell.", "The remaining notes are on the crystal's structure and ground state.", "Without a U, the gap in r²SCAN+rVV10 of a compound with moments on an open d shell can be several times too narrow.", "r²SCAN+rVV10 can choose the wrong magnetic order, or give one to a crystal that really has none."], "caution": "Some of these results are doubtful; see the notes after them.", "values": {"refractive_index_at_long_wavelengths": 1.65, "electronic_permittivity": 2.71, "refractive_index_at_589_nm": 1.67, "refractive_index_at_589_nm_by_polarisation": {"at 27° from a": 1.49, "at 50° from c": 1.75, "at 29° from b": 1.76}, "birefringence_at_long_wavelengths": 0.241, "birefringence_at_589_nm": 0.262, "abbe_number": 37, "onset_of_direct_absorption_at_1_per_μm_eV": 3.93, "onset_above_band_gap_eV": 0.18, "onset_of_direct_absorption_at_10_per_μm_eV": 5.99, "direct_absorption_at_589_nm_per_μm": 0, "efficiency_of_an_ideal_solar_cell_0.5_μm_thick_by_direct_absorption_percent": 0.1}, "structure": {"cell": {"a": 6.998, "b": 10.378, "c": 10.466, "alpha": 111.11, "beta": 102.1, "gamma": 89.98}, "sites": [["N", "2i", 0.0184, 0.1439, 0.5186], ["H", "2i", 0.0413, 0.7739, 0.506], ["H", "2i", 0.0893, 0.9916, 0.6898], ["H", "2i", 0.0864, 0.3338, 0.8249], ["H", "2i", 0.1343, 0.8269, 0.3207], ["H", "2i", 0.1559, 0.1791, 0.5886], ["H", "2i", 0.1573, 0.0761, 0.349], ["H", "2i", 0.1616, 0.2959, 0.3073], ["H", "2i", 0.2636, 0.9329, 0.493], ["H", "2i", 0.2649, 0.8332, 0.9059], ["H", "2i", 0.2675, 0.681, 0.6481], ["H", "2i", 0.2917, 0.334, 0.4647], ["H", "2i", 0.3188, 0.977, 0.899], ["H", "2i", 0.3245, 0.6509, 0.4972], ["H", "2i", 0.3291, 0.4446, 0.2653], ["H", "2i", 0.4107, 0.7252, 0.0619], ["H", "2i", 0.4278, 0.9748, 0.1335], ["H", "2i", 0.4378, 0.0901, 0.7691], ["Co", "1a", 0, 0, 0], ["Co", "1g", 0, 0.5, 0.5], ["C", "2i", 0.0493, 0.0341, 0.388], ["C", "2i", 0.1215, 0.9086, 0.4184], ["C", "2i", 0.1197, 0.2358, 0.0307], ["C", "2i", 0.1671, 0.4073, 0.9241], ["C", "2i", 0.1978, 0.3737, 0.0435], ["C", "2i", 0.2081, 0.5656, 0.7992], ["C", "2i", 0.2402, 0.5345, 0.9305], ["C", "2i", 0.3017, 0.4694, 0.1715], ["C", "2i", 0.347, 0.6285, 0.058], ["C", "2i", 0.3774, 0.5969, 0.1791], ["C", "2i", 0.4938, 0.3081, 0.6855], ["O", "2i", 0.0245, 0.1521, 0.913], ["O", "2i", 0.1078, 0.4756, 0.6884], ["O", "2i", 0.148, 0.1988, 0.1363], ["O", "2i", 0.163, 0.3419, 0.4078], ["O", "2i", 0.2155, 0.66, 0.5458], ["O", "2i", 0.2598, 0.9348, 0.9551], ["O", "2i", 0.2844, 0.679, 0.8056], ["O", "2i", 0.3889, 0.2104, 0.688], ["O", "2i", 0.4495, 0.0089, 0.7965], ["O", "2i", 0.4924, 0.3337, 0.5761]], "relaxed_in": "r²SCAN+rVV10", "starting_structure": "a measured one from the Crystallography Open Database"}, "ground_state": {"method": "r²SCAN+rVV10", "program": "dft", "energy_above_hull_meV_per_atom": 109, "magnetic_order": "ferromagnetic", "kind_of_order_is_decided_in_this_method": false}, "notes_on_the_results": {"notes": ["Every transition is moved up by 2.09 eV, which makes the least direct gap 3.78 eV, as in HSE06. The band gap in HSE06 is 3.75 eV, and without a phonon or the flip of a spin nothing is absorbed between the two.", "The transition across r²SCAN+rVV10's least direct gap, at the zone-boundary point k = (0, 0.5, −0.5), is forbidden or nearly so: its Kane energy 2|p|²/m is under 0.01 eV. The first transition at that point whose mean Kane energy is 1 eV or more lies 2.40 eV higher.", "Some polarisation reaches 1 per μm at 3.90 eV, but from 4.96 to 5.13 eV none does, and only at 5.88 eV do they all. The first polarisation lies at 32° from c and the last at 31° from a, 82° apart. In between, the strongest absorption falls back to 0.23 per μm, at 5.01 eV.", "Up to 11 eV, the mean ε₂, smoothed by 0.1 eV, has peaks of 0.33 at 4.5 eV, 3.4 at 7.1 eV and 1.5 at 10.8 eV.", "The shift exceeds the gap that it corrects, so the strength of the absorption near the edge is uncertain. Where that absorption is strong, the index is uncertain too, even at long wavelengths. In a magnet one shift for all transitions is crude, and those within an ion's own shell, which colour many such crystals, are missing. Local fields would lower the index and the absorption most for light polarised perpendicular to its chains.", "A weaker band lies below the main absorption, and the onset at 1 per μm may be either's.", "The remaining notes are on the crystal's structure and ground state.", "The magnetic order is undecided, since the lowest states are too close to rank with confidence."]}, "run_times": {"this_property": ["HSE06 single point with band energies (80 atoms, 12 k-points, bands at 6 k-points, spin-polarised): 1.7 min on 32 vCPUs (AMD EPYC).", "r²SCAN+rVV10 single point with independent-particle optics (80 atoms, 72 k-points, 334 bands, k·p interpolation between the k-points, spin-polarised): 5.2 min on 16 vCPUs (AMD EPYC).", "r²SCAN+rVV10 single point with independent-particle optics (80 atoms, 72 k-points, 1 k-point for the optics, 111 empty bands, spin-polarised): 6.7 min on 16 vCPUs (AMD EPYC).", "Together these used 4.1 vCPU-hours."]}}